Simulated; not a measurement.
{"material": "monolayer PtS₂ on Cr(100)", "family": "contacts to monolayer semiconductors", "design": {"channel": "PtS2", "contact": "Cr", "face": "(100)"}, "system": "monolayer PtS₂ on Cr(100)", "channel": "PtS₂", "contact": "Cr", "contact_structure": "bcc", "contact_face": "(100)", "method": "One unstrained sheet on a slab of the contact, relaxed in r²SCAN+rVV10 by our DFT code, with 0.1 eV of Gaussian smearing, from a structure that the learned potential PET-MAD had chosen and relaxed. The free sheet's HSE06 band edges, with spin–orbit shifts from r²SCAN in VASP, are placed by the electrostatic potential at the sheet's innermost atoms. The values are the cells' weighted mean.", "check_against_measurements": {"summary": "Against published spectra of 18 monolayers on clean conductors (such as those of Bruix et al.), hole barriers were 0.20 eV off (root mean square, and 0.64 at worst), and the change from one channel to another 0.13 eV off, while three monolayer transistors' electron barriers (Xing et al. and Liu et al.) were 0.16 to 0.63 eV under the calculated ones. The change from one contact to another is much less sure: in those spectra it was 0.23 eV off, no better than predicting no change (0.20), and in devices, mostly of thicker flakes that were calculated as one sheet, it was 0.34 eV off against 0.42, a gain that rests on one laboratory's series, with only 5 of 14 large calculated changes measured at half their size or more. One more measured contact gave no result, as its relaxation didn't settle. A later comparison, with one spectrum each of MoSSe, WSSe, PtTe₂, phosphorene, arsenene and PbI₂ (such as that of Sakano et al.), was worse: their hole barriers were 0.38 eV off (0.73 for phosphorene), and a change of channel 0.41 eV, against 0.73 for predicting none. Beyond those, only the dichalcogenides of Mo and W, PtSe₂, InSe and GaSe were compared. The other properties, the metallic compounds and most of the other contacts weren't.", "properties": {"electron barrier": {"bar": "missed, with an error of 0.23 eV in a change of contact in spectra, against 0.20 for predicting no change, though it met the bar in devices and, over all the spectra, for a change of channel", "least_change_taken_as_resolved": "0.45 eV"}, "hole barrier": {"bar": "missed, with an error of 0.23 eV in a change of contact in spectra, against 0.20 for predicting no change, though it met the bar in devices and, over all the spectra, for a change of channel", "least_change_taken_as_resolved": "0.45 eV"}}, "failed": {"a barrier's change between two contacts, against spectra": "an error in a change of 0.23 eV, against a bar of 0.40 and 0.20 for predicting no change, though it beat that against devices"}}, "limits": "This is an ideal, clean and static contact to an undoped sheet, unlike a metal that is evaporated straight onto one. The free sheet's edges are moved rigidly, which leaves out the contact's screening of the gap and the mixing of their states. Barriers read from transistors can be far lower. Only pure Fe, Co and Ni have spin, and no charge density wave is looked for, though a contact's free top layer can relax into one. The sheet can shift one thin slab's work function by up to about 0.3 eV.", "caution": "Some of these results are doubtful; see the notes after them.", "definitions": "The electron barrier is the sheet's conduction edge less the Fermi level, and the hole barrier the Fermi level less its valence edge. The spacing is between the two facing planes of atoms. The work of separation parts the two without letting either relax.", "free_sheet": {"structure": "1T", "lattice_A": [3.523, 3.523], "ionisation_energy_eV": 6.964, "electron_affinity_eV": 4.313}, "values": {"electron_barrier_eV": 1.867, "hole_barrier_eV": 0.783, "work_function_of_slab_underside_eV": 4.144, "vacuum_level_change_on_adding_sheet_eV": 1.466, "rigid_work_of_separation_J_per_m2": 5.178, "spacing_between_outer_planes_A": 1.608}, "cells": [{"contact_thickness": "6 planes", "contact_strains": [0.0254, -0.0133], "area_A2": 161.26, "weight": 0.5, "values": {"electron_barrier_eV": 1.773, "hole_barrier_eV": 0.877, "work_function_of_slab_underside_eV": 4.123, "vacuum_level_change_on_adding_sheet_eV": 1.564, "rigid_work_of_separation_J_per_m2": 4.705, "spacing_between_outer_planes_A": 1.685}, "largest_force_eV_per_A": 0.074, "structure_from_learned_potential": {"cell_A": [[-3.523, 12.205, 0.0], [-12.331, -3.051, 0.0], [0.0, 0.0, 25.818]], "symbols": ["Pt", "S", "S", "Pt", "S", "S", "Pt", "S", "S", "Pt", "S", "S", "Pt", "S", "S", "Pt", "S", "S", "Pt", "S", "S", "Pt", "S", "S", "Pt", "S", "S", "Pt", "S", "S", "Pt", "S", "S", "Pt", "S", "S", "Pt", "S", "S", "Pt", "S", "S", "Pt", "S", "S", "Cr", "Cr", "Cr", "Cr", "Cr", "Cr", "Cr", "Cr", "Cr", "Cr", "Cr", "Cr", "Cr", "Cr", "Cr", "Cr", "Cr", "Cr", "Cr", "Cr", "Cr", "Cr", "Cr", "Cr", "Cr", "Cr", "Cr", "Cr", "Cr", "Cr", "Cr", "Cr", "Cr", "Cr", "Cr", "Cr", "Cr", "Cr", "Cr", "Cr", "Cr", "Cr", "Cr", "Cr", "Cr", "Cr", "Cr", "Cr", "Cr", "Cr", "Cr", "Cr", "Cr", "Cr", "Cr", "Cr", "Cr", "Cr", "Cr", "Cr", "Cr", "Cr", "Cr", "Cr", "Cr", "Cr", "Cr", "Cr", "Cr", "Cr", "Cr", "Cr", "Cr", "Cr", "Cr", "Cr", "Cr", "Cr", "Cr", "Cr", "Cr", "Cr", "Cr", "Cr", "Cr", "Cr", "Cr", "Cr", "Cr", "Cr", "Cr", "Cr", "Cr", "Cr", "Cr", "Cr", "Cr", "Cr", "Cr", "Cr", "Cr", "Cr", "Cr", "Cr", "Cr", "Cr", "Cr", "Cr", "Cr", "Cr", "Cr", "Cr", "Cr", "Cr", "Cr", "Cr", "Cr", "Cr", "Cr", "Cr"], "positions_A": [[-17.204, 2.344, 17.042], [-17.165, 4.412, 18.198], [-16.108, 3.153, 14.976], [-19.048, 5.334, 17.037], [-19.239, 7.409, 18.18], [-17.347, 6.213, 15.636], [-20.801, 8.394, 16.608], [-20.59, 10.335, 17.883], [-17.919, 9.319, 14.913], [-13.629, 2.328, 16.711], [-13.779, 4.315, 17.895], [-12.033, 2.944, 15.03], [-15.512, 5.661, 17.032], [-15.048, 7.587, 18.818], [-13.703, 6.625, 15.901], [-17.119, 8.101, 18.26], [-17.314, 10.319, 18.289], [-14.845, 9.797, 15.7], [-18.81, 11.306, 16.794], [-18.829, 13.746, 18.142], [-16.912, 12.399, 15.77], [-10.114, 2.25, 16.88], [-10.336, 4.228, 18.116], [-8.338, 3.374, 15.672], [-11.986, 5.417, 16.898], [-11.845, 7.575, 18.673], [-10.166, 6.392, 15.864], [-13.52, 8.551, 17.282], [-13.593, 10.598, 18.496], [-11.756, 9.429, 15.924], [-15.379, 11.445, 17.301], [-15.228, 13.512, 18.334], [-13.118, 12.554, 15.443], [-6.52, 2.316, 16.826], [-6.633, 4.346, 18.381], [-4.663, 3.38, 15.7], [-8.452, 5.284, 17.103], [-8.372, 7.304, 18.445], [-6.705, 6.303, 15.831], [-10.133, 8.365, 17.252], [-10.112, 10.431, 18.448], [-8.582, 9.29, 15.71], [-11.77, 11.473, 17.153], [-11.605, 13.499, 18.225], [-9.693, 12.686, 14.975], [-5.556, 10.366, 13.827], [-3.794, 8.248, 14.031], [-1.791, 6.098, 13.949], [-7.724, 8.494, 13.812], [-5.84, 6.368, 13.778], [-3.939, 4.272, 13.747], [-2.002, 2.205, 13.885], [-0.021, 0.033, 13.851], [-11.812, 8.913, 13.765], [-9.889, 6.7, 13.72], [-7.944, 4.59, 13.836], [-5.951, 2.45, 13.903], [-4.103, 0.222, 13.966], [-13.907, 6.984, 13.74], [-11.935, 4.911, 13.988], [-9.963, 2.611, 13.996], [-8.104, 0.535, 13.791], [-6.083, -1.625, 13.937], [-12.229, 0.931, 13.834], [-10.33, -1.248, 13.934], [-3.607, 10.24, 12.554], [-13.97, 5.03, 12.618], [-12.05, 2.929, 12.572], [-5.715, 8.37, 12.531], [-3.771, 6.28, 12.505], [-1.85, 4.141, 12.546], [-12.25, -1.079, 12.552], [-13.809, 8.989, 12.538], [-9.779, 8.709, 12.541], [-7.863, 6.575, 12.502], [-5.917, 4.435, 12.527], [-3.97, 2.27, 12.556], [-2.039, 0.172, 12.52], [-11.884, 6.876, 12.542], [-9.947, 4.717, 12.594], [-8.001, 2.592, 12.563], [-6.062, 0.436, 12.508], [-7.656, 10.517, 12.58], [-10.163, 0.781, 12.549], [-8.204, -1.379, 12.543], [-13.917, 7.018, 11.046], [-11.979, 4.882, 11.046], [-10.041, 2.746, 11.046], [-3.699, 8.238, 11.046], [-1.762, 6.102, 11.046], [-12.155, 0.915, 11.046], [-10.218, -1.22, 11.046], [-11.803, 8.849, 11.046], [-7.751, 8.544, 11.046], [-5.813, 6.408, 11.046], [-3.876, 4.272, 11.046], [-1.938, 2.136, 11.046], [0.0, 0.0, 11.046], [-9.865, 6.713, 11.046], [-7.927, 4.577, 11.046], [-5.99, 2.441, 11.046], [-4.052, 0.305, 11.046], [-5.637, 10.374, 11.046], [-8.104, 0.61, 11.046], [-6.166, -1.526, 11.046], [-11.891, 6.865, 9.713], [-9.953, 4.729, 9.713], [-8.015, 2.594, 9.713], [-14.005, 5.035, 9.713], [-12.067, 2.899, 9.713], [-10.129, 0.763, 9.713], [-8.192, -1.373, 9.713], [-9.777, 8.696, 9.713], [-5.725, 8.391, 9.713], [-3.788, 6.255, 9.713], [-1.85, 4.119, 9.713], [-12.243, -1.068, 9.713], [-13.829, 9.001, 9.713], [-7.839, 6.56, 9.713], [-5.902, 4.424, 9.713], [-3.964, 2.288, 9.713], [-2.026, 0.153, 9.713], [-3.611, 10.222, 9.713], [-6.078, 0.458, 9.713], [-7.663, 10.527, 9.713], [-9.865, 6.713, 8.155], [-7.927, 4.577, 8.155], [-5.99, 2.441, 8.155], [-11.979, 4.882, 8.155], [-10.041, 2.746, 8.155], [-8.104, 0.61, 8.155], [-6.166, -1.526, 8.155], [-7.751, 8.544, 8.155], [-3.699, 8.238, 8.155], [-1.762, 6.102, 8.155], [-12.155, 0.915, 8.155], [-10.218, -1.22, 8.155], [-11.803, 8.849, 8.155], [-5.813, 6.408, 8.155], [-3.876, 4.272, 8.155], [-1.938, 2.136, 8.155], [0.0, 0.0, 8.155], [-13.917, 7.018, 8.155], [-4.052, 0.305, 8.155], [-5.637, 10.374, 8.155], [-7.839, 6.56, 7.0], [-5.902, 4.424, 7.0], [-3.964, 2.288, 7.0], [-9.953, 4.729, 7.0], [-8.015, 2.594, 7.0], [-6.078, 0.458, 7.0], [-7.663, 10.527, 7.0], [-5.725, 8.391, 7.0], [-14.005, 5.035, 7.0], [-12.067, 2.899, 7.0], [-10.129, 0.763, 7.0], [-8.192, -1.373, 7.0], [-9.777, 8.696, 7.0], [-3.788, 6.255, 7.0], [-1.85, 4.119, 7.0], [-12.243, -1.068, 7.0], [-13.829, 9.001, 7.0], [-11.891, 6.865, 7.0], [-2.026, 0.153, 7.0], [-3.611, 10.222, 7.0]]}, "structure_after_dft": {"cell_A": [[-3.523, 12.205, 0.0], [-12.331, -3.051, 0.0], [0.0, 0.0, 25.818]], "symbols": ["Pt", "S", "S", "Pt", "S", "S", "Pt", "S", "S", "Pt", "S", "S", "Pt", "S", "S", "Pt", "S", "S", "Pt", "S", "S", "Pt", "S", "S", "Pt", "S", "S", "Pt", "S", "S", "Pt", "S", "S", "Pt", "S", "S", "Pt", "S", "S", "Pt", "S", "S", "Pt", "S", "S", "Cr", "Cr", "Cr", "Cr", "Cr", "Cr", "Cr", "Cr", "Cr", "Cr", "Cr", "Cr", "Cr", "Cr", "Cr", "Cr", "Cr", "Cr", "Cr", "Cr", "Cr", "Cr", "Cr", "Cr", "Cr", "Cr", "Cr", "Cr", "Cr", "Cr", "Cr", "Cr", "Cr", "Cr", "Cr", "Cr", "Cr", "Cr", "Cr", "Cr", "Cr", "Cr", "Cr", "Cr", "Cr", "Cr", "Cr", "Cr", "Cr", "Cr", "Cr", "Cr", "Cr", "Cr", "Cr", "Cr", "Cr", "Cr", "Cr", "Cr", "Cr", "Cr", "Cr", "Cr", "Cr", "Cr", "Cr", "Cr", "Cr", "Cr", "Cr", "Cr", "Cr", "Cr", "Cr", "Cr", "Cr", "Cr", "Cr", "Cr", "Cr", "Cr", "Cr", "Cr", "Cr", "Cr", "Cr", "Cr", "Cr", "Cr", "Cr", "Cr", "Cr", "Cr", "Cr", "Cr", "Cr", "Cr", "Cr", "Cr", "Cr", "Cr", "Cr", "Cr", "Cr", "Cr", "Cr", "Cr", "Cr", "Cr", "Cr", "Cr", "Cr", "Cr", "Cr", "Cr", "Cr", "Cr", "Cr", "Cr"], "positions_A": [[-17.179, 2.293, 17.023], [-17.158, 4.385, 18.152], [-16.109, 3.145, 14.976], [-18.99, 5.289, 16.946], [-19.118, 7.416, 18.031], [-17.292, 6.219, 15.617], [-20.979, 8.393, 16.742], [-20.515, 10.301, 17.976], [-17.882, 9.292, 14.891], [-13.604, 2.268, 16.633], [-13.772, 4.249, 17.829], [-12.068, 2.948, 14.935], [-15.494, 5.69, 17.07], [-14.96, 7.554, 18.71], [-13.65, 6.614, 15.928], [-16.967, 8.09, 17.982], [-17.173, 10.293, 18.252], [-14.748, 9.714, 15.649], [-18.769, 11.268, 16.827], [-18.78, 13.644, 18.06], [-16.874, 12.337, 15.68], [-10.049, 2.184, 16.77], [-10.305, 4.138, 18.013], [-8.277, 3.303, 15.654], [-11.966, 5.314, 16.813], [-11.806, 7.617, 18.75], [-10.159, 6.383, 15.908], [-13.408, 8.543, 17.26], [-13.483, 10.643, 18.408], [-11.628, 9.459, 15.968], [-15.315, 11.401, 17.138], [-15.234, 13.516, 18.153], [-12.84, 12.452, 15.613], [-6.452, 2.316, 16.979], [-6.597, 4.285, 18.296], [-4.603, 3.282, 15.647], [-8.419, 5.251, 17.042], [-8.278, 7.231, 18.413], [-6.65, 6.252, 15.794], [-10.068, 8.297, 17.299], [-9.922, 10.308, 18.581], [-8.576, 9.234, 15.732], [-11.509, 11.434, 17.305], [-11.327, 13.409, 18.488], [-9.632, 12.648, 14.888], [-5.542, 10.362, 13.793], [-3.811, 8.232, 13.98], [-1.805, 6.093, 13.927], [-7.714, 8.505, 13.82], [-5.797, 6.356, 13.724], [-3.912, 4.293, 13.728], [-1.97, 2.172, 13.852], [0.01, 0.074, 13.795], [-11.814, 8.944, 13.788], [-9.878, 6.725, 13.733], [-7.899, 4.566, 13.846], [-5.915, 2.426, 13.899], [-4.055, 0.275, 13.892], [-13.876, 6.985, 13.734], [-11.977, 4.903, 13.91], [-10.03, 2.663, 13.941], [-8.089, 0.555, 13.756], [-6.017, -1.62, 13.921], [-12.194, 0.935, 13.79], [-10.268, -1.194, 13.972], [-3.605, 10.244, 12.527], [-13.977, 5.049, 12.566], [-12.067, 2.912, 12.516], [-5.699, 8.368, 12.503], [-3.783, 6.273, 12.482], [-1.863, 4.144, 12.511], [-12.24, -1.078, 12.517], [-13.794, 8.992, 12.532], [-9.801, 8.695, 12.524], [-7.886, 6.595, 12.512], [-5.928, 4.438, 12.503], [-3.977, 2.261, 12.514], [-2.031, 0.168, 12.49], [-11.889, 6.878, 12.532], [-9.948, 4.727, 12.562], [-8.001, 2.585, 12.541], [-6.059, 0.422, 12.474], [-7.661, 10.495, 12.543], [-10.164, 0.791, 12.542], [-8.199, -1.387, 12.529], [-13.917, 7.018, 11.044], [-11.979, 4.882, 11.044], [-10.041, 2.746, 11.044], [-3.699, 8.238, 11.044], [-1.762, 6.102, 11.044], [-12.155, 0.915, 11.044], [-10.218, -1.22, 11.044], [-11.803, 8.849, 11.044], [-7.751, 8.544, 11.044], [-5.813, 6.408, 11.044], [-3.876, 4.272, 11.044], [-1.938, 2.136, 11.044], [0.0, 0.0, 11.044], [-9.865, 6.713, 11.044], [-7.927, 4.577, 11.044], [-5.99, 2.441, 11.044], [-4.052, 0.305, 11.044], [-5.637, 10.374, 11.044], [-8.104, 0.61, 11.044], [-6.166, -1.526, 11.044], [-11.891, 6.865, 9.726], [-9.953, 4.729, 9.726], [-8.015, 2.594, 9.726], [-14.005, 5.035, 9.726], [-12.067, 2.899, 9.726], [-10.129, 0.763, 9.726], [-8.192, -1.373, 9.726], [-9.777, 8.696, 9.726], [-5.725, 8.391, 9.726], [-3.788, 6.255, 9.726], [-1.85, 4.119, 9.726], [-12.243, -1.068, 9.726], [-13.829, 9.001, 9.726], [-7.839, 6.56, 9.726], [-5.902, 4.424, 9.726], [-3.964, 2.288, 9.726], [-2.026, 0.153, 9.726], [-3.611, 10.222, 9.726], [-6.078, 0.458, 9.726], [-7.663, 10.527, 9.726], [-9.865, 6.713, 8.217], [-7.927, 4.577, 8.217], [-5.99, 2.441, 8.217], [-11.979, 4.882, 8.217], [-10.041, 2.746, 8.217], [-8.104, 0.61, 8.217], [-6.166, -1.526, 8.217], [-7.751, 8.544, 8.217], [-3.699, 8.238, 8.217], [-1.762, 6.102, 8.217], [-12.155, 0.915, 8.217], [-10.218, -1.22, 8.217], [-11.803, 8.849, 8.217], [-5.813, 6.408, 8.217], [-3.876, 4.272, 8.217], [-1.938, 2.136, 8.217], [0.0, 0.0, 8.217], [-13.917, 7.018, 8.217], [-4.052, 0.305, 8.217], [-5.637, 10.374, 8.217], [-7.839, 6.56, 7.003], [-5.902, 4.424, 7.003], [-3.964, 2.288, 7.003], [-9.953, 4.729, 7.003], [-8.015, 2.594, 7.003], [-6.078, 0.458, 7.003], [-7.663, 10.527, 7.003], [-5.725, 8.391, 7.003], [-14.005, 5.035, 7.003], [-12.067, 2.899, 7.003], [-10.129, 0.763, 7.003], [-8.192, -1.373, 7.003], [-9.777, 8.696, 7.003], [-3.788, 6.255, 7.003], [-1.85, 4.119, 7.003], [-12.243, -1.068, 7.003], [-13.829, 9.001, 7.003], [-11.891, 6.865, 7.003], [-2.026, 0.153, 7.003], [-3.611, 10.222, 7.003]]}}, {"contact_thickness": "7 planes", "contact_strains": [0.0254, -0.0133], "area_A2": 161.26, "weight": 0.5, "values": {"electron_barrier_eV": 1.961, "hole_barrier_eV": 0.689, "work_function_of_slab_underside_eV": 4.165, "vacuum_level_change_on_adding_sheet_eV": 1.369, "rigid_work_of_separation_J_per_m2": 5.652, "spacing_between_outer_planes_A": 1.531}, "largest_force_eV_per_A": 0.032, "structure_from_learned_potential": {"cell_A": [[-3.523, 12.205, 0.0], [-12.331, -3.051, 0.0], [0.0, 0.0, 27.255]], "symbols": ["Pt", "S", "S", "Pt", "S", "S", "Pt", "S", "S", "Pt", "S", "S", "Pt", "S", "S", "Pt", "S", "S", "Pt", "S", "S", "Pt", "S", "S", "Pt", "S", "S", "Pt", "S", "S", "Pt", "S", "S", "Pt", "S", "S", "Pt", "S", "S", "Pt", "S", "S", "Pt", "S", "S", "Cr", "Cr", "Cr", "Cr", "Cr", "Cr", "Cr", "Cr", "Cr", "Cr", "Cr", "Cr", "Cr", "Cr", "Cr", "Cr", "Cr", "Cr", "Cr", "Cr", "Cr", "Cr", "Cr", "Cr", "Cr", "Cr", "Cr", "Cr", "Cr", "Cr", "Cr", "Cr", "Cr", "Cr", "Cr", "Cr", "Cr", "Cr", "Cr", "Cr", "Cr", "Cr", "Cr", "Cr", "Cr", "Cr", "Cr", "Cr", "Cr", "Cr", "Cr", "Cr", "Cr", "Cr", "Cr", "Cr", "Cr", "Cr", "Cr", "Cr", "Cr", "Cr", "Cr", "Cr", "Cr", "Cr", "Cr", "Cr", "Cr", "Cr", "Cr", "Cr", "Cr", "Cr", "Cr", "Cr", "Cr", "Cr", "Cr", "Cr", "Cr", "Cr", "Cr", "Cr", "Cr", "Cr", "Cr", "Cr", "Cr", "Cr", "Cr", "Cr", "Cr", "Cr", "Cr", "Cr", "Cr", "Cr", "Cr", "Cr", "Cr", "Cr", "Cr", "Cr", "Cr", "Cr", "Cr", "Cr", "Cr", "Cr", "Cr", "Cr", "Cr", "Cr", "Cr", "Cr", "Cr", "Cr", "Cr", "Cr", "Cr", "Cr", "Cr", "Cr", "Cr", "Cr", "Cr", "Cr", "Cr", "Cr", "Cr", "Cr", "Cr", "Cr", "Cr", "Cr", "Cr", "Cr", "Cr", "Cr"], "positions_A": [[-21.9, 5.198, 18.742], [-21.95, 7.226, 19.984], [-20.229, 6.077, 17.287], [-23.717, 8.114, 18.778], [-23.591, 10.17, 19.832], [-21.849, 9.451, 16.497], [-25.484, 11.207, 18.159], [-25.653, 13.186, 19.352], [-23.889, 11.866, 16.47], [-18.539, 5.116, 18.642], [-18.621, 7.312, 19.595], [-16.959, 5.955, 17.094], [-20.33, 8.214, 18.207], [-20.105, 10.172, 19.396], [-17.934, 9.331, 16.329], [-22.053, 11.182, 18.372], [-22.207, 13.184, 19.606], [-20.23, 12.301, 17.094], [-23.87, 14.308, 18.358], [-23.708, 16.496, 20.114], [-22.073, 15.3, 17.294], [-15.08, 5.065, 18.436], [-15.277, 7.137, 19.589], [-13.355, 5.905, 17.05], [-16.758, 8.134, 17.962], [-16.637, 10.069, 19.266], [-13.879, 9.032, 16.318], [-18.422, 11.223, 18.191], [-18.52, 13.302, 19.82], [-16.532, 12.264, 17.125], [-20.353, 14.208, 18.538], [-20.286, 16.251, 19.838], [-18.598, 15.184, 17.21], [-11.543, 5.371, 18.475], [-11.092, 7.251, 20.255], [-9.741, 6.324, 17.335], [-13.148, 7.823, 19.704], [-13.339, 10.035, 19.714], [-10.886, 9.496, 17.173], [-14.827, 11.043, 18.224], [-14.858, 13.47, 19.554], [-12.895, 12.128, 17.216], [-16.755, 14.28, 18.446], [-16.738, 16.333, 19.617], [-15.596, 15.064, 16.406], [-5.51, 10.269, 15.349], [-3.65, 8.128, 15.282], [-1.784, 6.069, 15.198], [-7.766, 8.587, 15.171], [-5.86, 6.413, 15.159], [-3.884, 4.34, 15.262], [-1.924, 2.162, 15.33], [-0.032, -0.056, 15.366], [-11.838, 8.886, 15.286], [-9.882, 6.66, 15.173], [-7.891, 4.665, 15.419], [-5.891, 2.387, 15.437], [-4.058, 0.136, 15.365], [-13.847, 7.018, 15.249], [-12.087, 4.903, 15.479], [-10.074, 2.73, 15.388], [-8.07, 0.623, 15.322], [-6.227, -1.708, 15.396], [-12.221, 0.918, 15.184], [-10.259, -1.109, 15.323], [-3.598, 10.212, 13.981], [-13.994, 5.019, 13.932], [-12.047, 2.925, 13.904], [-5.72, 8.4, 13.94], [-3.811, 6.275, 13.898], [-1.867, 4.126, 13.933], [-12.247, -1.081, 13.955], [-13.842, 9.025, 13.918], [-9.764, 8.685, 13.933], [-7.841, 6.573, 13.938], [-5.901, 4.437, 13.986], [-3.959, 2.287, 13.986], [-2.02, 0.146, 13.895], [-11.891, 6.884, 13.962], [-9.925, 4.727, 14.026], [-7.992, 2.615, 13.972], [-6.094, 0.439, 13.948], [-7.655, 10.524, 13.965], [-10.14, 0.791, 13.953], [-8.203, -1.388, 13.957], [-13.917, 7.018, 12.507], [-11.979, 4.882, 12.507], [-10.041, 2.746, 12.507], [-3.699, 8.238, 12.507], [-1.762, 6.102, 12.507], [-12.155, 0.915, 12.507], [-10.218, -1.22, 12.507], [-11.803, 8.849, 12.507], [-7.751, 8.544, 12.507], [-5.813, 6.408, 12.507], [-3.876, 4.272, 12.507], [-1.938, 2.136, 12.507], [0.0, 0.0, 12.507], [-9.865, 6.713, 12.507], [-7.927, 4.577, 12.507], [-5.99, 2.441, 12.507], [-4.052, 0.305, 12.507], [-5.637, 10.374, 12.507], [-8.104, 0.61, 12.507], [-6.166, -1.526, 12.507], [-11.891, 6.865, 11.08], [-9.953, 4.729, 11.08], [-8.015, 2.594, 11.08], [-14.005, 5.035, 11.08], [-12.067, 2.899, 11.08], [-10.129, 0.763, 11.08], [-8.192, -1.373, 11.08], [-9.777, 8.696, 11.08], [-5.725, 8.391, 11.08], [-3.788, 6.255, 11.08], [-1.85, 4.119, 11.08], [-12.243, -1.068, 11.08], [-13.829, 9.001, 11.08], [-7.839, 6.56, 11.08], [-5.902, 4.424, 11.08], [-3.964, 2.288, 11.08], [-2.026, 0.153, 11.08], [-3.611, 10.222, 11.08], [-6.078, 0.458, 11.08], [-7.663, 10.527, 11.08], [-9.865, 6.713, 9.695], [-7.927, 4.577, 9.695], [-5.99, 2.441, 9.695], [-11.979, 4.882, 9.695], [-10.041, 2.746, 9.695], [-8.104, 0.61, 9.695], [-6.166, -1.526, 9.695], [-7.751, 8.544, 9.695], [-3.699, 8.238, 9.695], [-1.762, 6.102, 9.695], [-12.155, 0.915, 9.695], [-10.218, -1.22, 9.695], [-11.803, 8.849, 9.695], [-5.813, 6.408, 9.695], [-3.876, 4.272, 9.695], [-1.938, 2.136, 9.695], [0.0, 0.0, 9.695], [-13.917, 7.018, 9.695], [-4.052, 0.305, 9.695], [-5.637, 10.374, 9.695], [-7.839, 6.56, 8.164], [-5.902, 4.424, 8.164], [-3.964, 2.288, 8.164], [-9.953, 4.729, 8.164], [-8.015, 2.594, 8.164], [-6.078, 0.458, 8.164], [-7.663, 10.527, 8.164], [-5.725, 8.391, 8.164], [-14.005, 5.035, 8.164], [-12.067, 2.899, 8.164], [-10.129, 0.763, 8.164], [-8.192, -1.373, 8.164], [-9.777, 8.696, 8.164], [-3.788, 6.255, 8.164], [-1.85, 4.119, 8.164], [-12.243, -1.068, 8.164], [-13.829, 9.001, 8.164], [-11.891, 6.865, 8.164], [-2.026, 0.153, 8.164], [-3.611, 10.222, 8.164], [-5.813, 6.408, 7.0], [-3.876, 4.272, 7.0], [-1.938, 2.136, 7.0], [-7.927, 4.577, 7.0], [-5.99, 2.441, 7.0], [-4.052, 0.305, 7.0], [-5.637, 10.374, 7.0], [-3.699, 8.238, 7.0], [-11.979, 4.882, 7.0], [-10.041, 2.746, 7.0], [-8.104, 0.61, 7.0], [-6.166, -1.526, 7.0], [-7.751, 8.544, 7.0], [-1.762, 6.102, 7.0], [-12.155, 0.915, 7.0], [-10.218, -1.22, 7.0], [-11.803, 8.849, 7.0], [-9.865, 6.713, 7.0], [0.0, 0.0, 7.0], [-13.917, 7.018, 7.0]]}, "structure_after_dft": {"cell_A": [[-3.523, 12.205, 0.0], [-12.331, -3.051, 0.0], [0.0, 0.0, 27.255]], "symbols": ["Pt", "S", "S", "Pt", "S", "S", "Pt", "S", "S", "Pt", "S", "S", "Pt", "S", "S", "Pt", "S", "S", "Pt", "S", "S", "Pt", "S", "S", "Pt", "S", "S", "Pt", "S", "S", "Pt", "S", "S", "Pt", "S", "S", "Pt", "S", "S", "Pt", "S", "S", "Pt", "S", "S", "Cr", "Cr", "Cr", "Cr", "Cr", "Cr", "Cr", "Cr", "Cr", "Cr", "Cr", "Cr", "Cr", "Cr", "Cr", "Cr", "Cr", "Cr", "Cr", "Cr", "Cr", "Cr", "Cr", "Cr", "Cr", "Cr", "Cr", "Cr", "Cr", "Cr", "Cr", "Cr", "Cr", "Cr", "Cr", "Cr", "Cr", "Cr", "Cr", "Cr", "Cr", "Cr", "Cr", "Cr", "Cr", "Cr", "Cr", "Cr", "Cr", "Cr", "Cr", "Cr", "Cr", "Cr", "Cr", "Cr", "Cr", "Cr", "Cr", "Cr", "Cr", "Cr", "Cr", "Cr", "Cr", "Cr", "Cr", "Cr", "Cr", "Cr", "Cr", "Cr", "Cr", "Cr", "Cr", "Cr", "Cr", "Cr", "Cr", "Cr", "Cr", "Cr", "Cr", "Cr", "Cr", "Cr", "Cr", "Cr", "Cr", "Cr", "Cr", "Cr", "Cr", "Cr", "Cr", "Cr", "Cr", "Cr", "Cr", "Cr", "Cr", "Cr", "Cr", "Cr", "Cr", "Cr", "Cr", "Cr", "Cr", "Cr", "Cr", "Cr", "Cr", "Cr", "Cr", "Cr", "Cr", "Cr", "Cr", "Cr", "Cr", "Cr", "Cr", "Cr", "Cr", "Cr", "Cr", "Cr", "Cr", "Cr", "Cr", "Cr", "Cr", "Cr", "Cr", "Cr", "Cr", "Cr", "Cr", "Cr"], "positions_A": [[-22.04, 5.248, 18.766], [-22.658, 6.96, 20.388], [-20.415, 6.056, 17.279], [-24.027, 8.195, 18.906], [-24.516, 10.108, 20.168], [-21.924, 9.482, 16.386], [-25.717, 11.254, 18.23], [-25.894, 13.218, 19.487], [-23.921, 11.918, 16.392], [-18.709, 5.086, 18.595], [-18.834, 7.355, 19.476], [-17.234, 6.0, 17.017], [-20.378, 8.276, 17.957], [-20.335, 10.108, 19.326], [-17.904, 9.33, 16.21], [-22.52, 10.699, 19.412], [-22.466, 12.959, 19.635], [-20.407, 12.397, 17.058], [-24.096, 14.166, 18.38], [-23.856, 16.479, 20.105], [-22.299, 15.209, 17.416], [-15.152, 4.753, 18.248], [-15.322, 6.944, 19.317], [-13.483, 5.729, 16.955], [-16.917, 8.108, 17.95], [-16.837, 10.109, 19.158], [-13.812, 8.973, 16.252], [-18.706, 11.28, 18.148], [-18.664, 13.266, 19.654], [-16.711, 12.354, 17.041], [-20.598, 14.131, 18.679], [-20.385, 16.206, 19.748], [-19.625, 15.341, 16.144], [-11.762, 5.337, 18.497], [-11.264, 8.074, 20.512], [-9.924, 6.354, 17.46], [-13.222, 7.766, 19.476], [-13.692, 9.989, 19.528], [-10.955, 9.666, 17.261], [-15.091, 10.991, 17.974], [-15.138, 13.59, 19.519], [-12.979, 12.222, 17.191], [-17.012, 14.393, 18.342], [-16.912, 16.308, 19.611], [-15.59, 15.075, 16.386], [-5.53, 10.276, 15.287], [-3.667, 8.275, 15.306], [-1.718, 6.11, 15.331], [-7.792, 8.559, 15.174], [-5.859, 6.335, 15.241], [-3.901, 4.184, 15.173], [-1.956, 2.194, 15.294], [-0.001, 0.018, 15.344], [-11.76, 8.998, 15.279], [-9.87, 6.634, 15.198], [-7.884, 4.789, 15.416], [-5.957, 2.408, 15.396], [-4.072, 0.212, 15.324], [-13.866, 6.988, 15.204], [-12.072, 4.922, 15.4], [-10.08, 2.728, 15.349], [-8.128, 0.615, 15.31], [-6.157, -1.746, 15.467], [-12.189, 0.936, 15.176], [-10.257, -1.132, 15.306], [-3.611, 10.228, 13.917], [-13.998, 5.024, 13.905], [-12.071, 2.931, 13.882], [-5.727, 8.373, 13.901], [-3.786, 6.272, 13.834], [-1.865, 4.142, 13.894], [-12.242, -1.079, 13.92], [-13.829, 9.024, 13.887], [-9.76, 8.69, 13.914], [-7.866, 6.579, 13.905], [-5.92, 4.438, 13.905], [-3.965, 2.252, 13.903], [-2.023, 0.157, 13.831], [-11.877, 6.883, 13.92], [-9.929, 4.741, 13.96], [-8.01, 2.601, 13.951], [-6.082, 0.42, 13.931], [-7.633, 10.508, 13.925], [-10.143, 0.792, 13.918], [-8.21, -1.385, 13.921], [-13.917, 7.018, 12.496], [-11.979, 4.882, 12.496], [-10.041, 2.746, 12.496], [-3.699, 8.238, 12.496], [-1.762, 6.102, 12.496], [-12.155, 0.915, 12.496], [-10.218, -1.22, 12.496], [-11.803, 8.849, 12.496], [-7.751, 8.544, 12.496], [-5.813, 6.408, 12.496], [-3.876, 4.272, 12.496], [-1.938, 2.136, 12.496], [0.0, 0.0, 12.496], [-9.865, 6.713, 12.496], [-7.927, 4.577, 12.496], [-5.99, 2.441, 12.496], [-4.052, 0.305, 12.496], [-5.637, 10.374, 12.496], [-8.104, 0.61, 12.496], [-6.166, -1.526, 12.496], [-11.891, 6.865, 11.09], [-9.953, 4.729, 11.09], [-8.015, 2.594, 11.09], [-14.005, 5.035, 11.09], [-12.067, 2.899, 11.09], [-10.129, 0.763, 11.09], [-8.192, -1.373, 11.09], [-9.777, 8.696, 11.09], [-5.725, 8.391, 11.09], [-3.788, 6.255, 11.09], [-1.85, 4.119, 11.09], [-12.243, -1.068, 11.09], [-13.829, 9.001, 11.09], [-7.839, 6.56, 11.09], [-5.902, 4.424, 11.09], [-3.964, 2.288, 11.09], [-2.026, 0.153, 11.09], [-3.611, 10.222, 11.09], [-6.078, 0.458, 11.09], [-7.663, 10.527, 11.09], [-9.865, 6.713, 9.711], [-7.927, 4.577, 9.711], [-5.99, 2.441, 9.711], [-11.979, 4.882, 9.711], [-10.041, 2.746, 9.711], [-8.104, 0.61, 9.711], [-6.166, -1.526, 9.711], [-7.751, 8.544, 9.711], [-3.699, 8.238, 9.711], [-1.762, 6.102, 9.711], [-12.155, 0.915, 9.711], [-10.218, -1.22, 9.711], [-11.803, 8.849, 9.711], [-5.813, 6.408, 9.711], [-3.876, 4.272, 9.711], [-1.938, 2.136, 9.711], [0.0, 0.0, 9.711], [-13.917, 7.018, 9.711], [-4.052, 0.305, 9.711], [-5.637, 10.374, 9.711], [-7.839, 6.56, 8.242], [-5.902, 4.424, 8.242], [-3.964, 2.288, 8.242], [-9.953, 4.729, 8.242], [-8.015, 2.594, 8.242], [-6.078, 0.458, 8.242], [-7.663, 10.527, 8.242], [-5.725, 8.391, 8.242], [-14.005, 5.035, 8.242], [-12.067, 2.899, 8.242], [-10.129, 0.763, 8.242], [-8.192, -1.373, 8.242], [-9.777, 8.696, 8.242], [-3.788, 6.255, 8.242], [-1.85, 4.119, 8.242], [-12.243, -1.068, 8.242], [-13.829, 9.001, 8.242], [-11.891, 6.865, 8.242], [-2.026, 0.153, 8.242], [-3.611, 10.222, 8.242], [-5.813, 6.408, 7.011], [-3.876, 4.272, 7.011], [-1.938, 2.136, 7.011], [-7.927, 4.577, 7.011], [-5.99, 2.441, 7.011], [-4.052, 0.305, 7.011], [-5.637, 10.374, 7.011], [-3.699, 8.238, 7.011], [-11.979, 4.882, 7.011], [-10.041, 2.746, 7.011], [-8.104, 0.61, 7.011], [-6.166, -1.526, 7.011], [-7.751, 8.544, 7.011], [-1.762, 6.102, 7.011], [-12.155, 0.915, 7.011], [-10.218, -1.22, 7.011], [-11.803, 8.849, 7.011], [-9.865, 6.713, 7.011], [0.0, 0.0, 7.011], [-13.917, 7.018, 7.011]]}}], "notes_on_the_results": {"notes": ["in the first cell, the atoms of the sheet's lowest plane lie from 1.05 to 2.13 Å over the contact's top plane, and the barriers are means over places that differ by up to 1.21 eV", "in the second cell, the atoms of the sheet's lowest plane lie from 0.84 to 2.16 Å over the contact's top plane, and the barriers are means over places that differ by up to 1.27 eV", "a bond in the sheet has changed by over 10%, so the barriers only say where the free sheet's edges would lie"]}, "run_times": ["starting structure from the learned potential PET-MAD, 2 runs (165 to 185 atoms): 205 to 212 s each on 16 vCPUs (AMD EPYC).", "r²SCAN+rVV10 relaxation in our DFT code, 4 runs (165 to 185 atoms): 586 to 5,694 s each on 60 vCPUs (AMD EPYC, Intel Xeon).", "r²SCAN+rVV10 single point in our DFT code, 2 runs (165 to 185 atoms): 265 to 643 s each on 60 vCPUs (AMD EPYC, Intel Xeon).", "r²SCAN+rVV10 single points on the whole and its two parts in our DFT code, 2 runs (165 to 185 atoms): 311 to 1,042 s each on 60 vCPUs (AMD EPYC)."]}